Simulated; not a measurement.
{"formula": "Sc2Cu3Al5", "space_group": "Cmc2_1", "property": "electric field gradients and quadrupole couplings", "method": {"name": "r²SCAN", "program": "dft", "known_error": "In our tests on 74 crystals, 83 quadrupole couplings of various elements lay typically 10% from the measured ones, and within 25% four times in five, though small ones can be far off."}, "notes": ["The gradients are for atoms at rest. Vzz is the tensor's principal value of largest size. A coupling is the size of eQVzz/h, for the isotope's tabulated quadrupole moment Q (Stone, IAEA, INDC(NDS)-0833, 2021). A site's number counts its element's sites in the structure's order."], "structure": {"cell": {"a": 4.05, "b": 23.886, "c": 6.528}, "sites": [["Sc", "4a", 0, 0.0199, 0], ["Sc", "4a", 0, 0.3253, 0.0315], ["Cu", "4a", 0, 0.1091, 0.7453], ["Cu", "4a", 0, 0.2723, 0.5417], ["Cu", "4a", 0, 0.4535, 0.7798], ["Al", "4a", 0, 0.0988, 0.3588], ["Al", "4a", 0, 0.2077, 0.8363], ["Al", "4a", 0, 0.2097, 0.242], ["Al", "4a", 0, 0.3765, 0.5095], ["Al", "4a", 0, 0.4459, 0.168]], "relaxed_in": "r²SCAN", "starting_structure": "a calculated one from the Alexandria database"}, "values": {"sites": {"Sc1": {"Vzz_1e21_V_per_m2": -1.88, "asymmetry": 0.46, "isotope": "45Sc", "quadrupole_coupling_size_MHz": 10.0, "highest_NQR_line_MHz": 2.1}, "Sc2": {"Vzz_1e21_V_per_m2": 2.23, "asymmetry": 0.48, "isotope": "45Sc", "quadrupole_coupling_size_MHz": 11.9, "highest_NQR_line_MHz": 2.49}, "Cu1": {"Vzz_1e21_V_per_m2": 2.13, "asymmetry": 0.67, "Vzz_axis": "at 53° to its shortest bond (to Al)", "isotope": "63Cu", "quadrupole_coupling_size_MHz": 11.3, "highest_NQR_line_MHz": 6.08}, "Cu2": {"Vzz_1e21_V_per_m2": 1.18, "asymmetry": 0.3, "Vzz_axis": "at 60° to its shortest bond (to Al)", "isotope": "63Cu", "quadrupole_coupling_size_MHz": 6.26, "highest_NQR_line_MHz": 3.18}, "Cu3": {"Vzz_1e21_V_per_m2": -1.86, "asymmetry": 0.48, "Vzz_axis": "along a", "isotope": "63Cu", "quadrupole_coupling_size_MHz": 9.9, "highest_NQR_line_MHz": 5.14}, "Al1": {"Vzz_1e21_V_per_m2": 2.67, "asymmetry": 0.69, "isotope": "27Al", "quadrupole_coupling_size_MHz": 9.48, "highest_NQR_line_MHz": 2.64}, "Al2": {"Vzz_1e21_V_per_m2": -1.37, "asymmetry": 0.38, "isotope": "27Al", "quadrupole_coupling_size_MHz": 4.86, "highest_NQR_line_MHz": 1.42}, "Al3": {"Vzz_1e21_V_per_m2": 1.52, "asymmetry": 0.75, "isotope": "27Al", "quadrupole_coupling_size_MHz": 5.4, "highest_NQR_line_MHz": 1.49}, "Al4": {"Vzz_1e21_V_per_m2": -1.73, "asymmetry": 0.16, "isotope": "27Al", "quadrupole_coupling_size_MHz": 6.12, "highest_NQR_line_MHz": 1.83}, "Al5": {"Vzz_1e21_V_per_m2": 1.38, "asymmetry": 0.17, "isotope": "27Al", "quadrupole_coupling_size_MHz": 4.9, "highest_NQR_line_MHz": 1.46}}}, "ground_state": {"method": "r²SCAN", "program": "dft", "energy_above_hull_meV_per_atom": 20, "magnetic_order": "none"}, "notes_on_the_results": {"notes": ["By Löwdin's projections, Cu1's d orbitals hold 9.68 electrons, and dxy + dx²−y² − (dxz + dyz)/2 − dz² is −0.01, with z along the axis of Vzz; Cu2's d orbitals hold 9.68 electrons, and dxy + dx²−y² − (dxz + dyz)/2 − dz² is −0.01, with z along the axis of Vzz; Cu3's d orbitals hold 9.67 electrons, and dxy + dx²−y² − (dxz + dyz)/2 − dz² is +0.01, with z along the axis of Vzz. These counts move charge from anions to cations, so they compare only between sites with like neighbours, and to about 0.03 electron. A positive imbalance makes Vzz more positive, but uneven p orbitals, which aren't counted, often outweigh it.", "At Sc1, Sc2, Al1, Al2, Al3, Al4 and Al5, a coarser mesh of k-points may change the gradient by up to a quarter, or by 0.04 × 10²¹ V/m² where it is small."]}, "run_times": {"this_property": ["r²SCAN single point with electric field gradients, 2 runs (20 atoms): 17 s (336 k-points) and 43 s (640 k-points) on 16 vCPUs (AMD EPYC).", "r²SCAN single point (20 atoms, 336 k-points): 44 s on 16 vCPUs (Intel Xeon).", "Together these used 28 vCPU-minutes."]}}